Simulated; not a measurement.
{"material": "amorphous Ni₇₈B₂₂", "nominal_atomic_percent": {"B": 22.0, "Ni": 78.0}, "how_its_cells_were_made": "The learned potential PET-MAD-S 1.6 cooled 6 melts of about 100 atoms (starting temperature 2400 to 2600 K) at 66 to 72 K/ps, with its pressure corrected to DFT's, to 45% of their starting temperature, and then to 300 K in a few ps. VASP, in r²SCAN at one k-point, with collinear spin from a ferromagnetic start, then relaxed each glass's atoms and volume at 0 K. So fast a quench leaves more disorder than a real glass has, and the composition may really crystallise or unmix.", "cell": "Number 1 of 6. One cell's values scatter about the glass's.", "atoms_in_the_cell": {"B": 22, "Ni": 78}, "structure": {"method": "A learned potential's quench, relaxed in r²SCAN by VASP.", "cubic_cell_side_angstrom": 9.836, "positions_angstrom": {"B": [[1.44, 2.22, 7.71], [6.06, 6.25, 3.28], [6.96, 1.21, 1.86], [0.43, 2.67, 4.94], [0.18, 5.98, 7.74], [0.99, 1.32, 1.15], [0.02, 5.46, 3.28], [6.58, 3.43, 7.52], [3.16, 4.13, 2.55], [1.73, 4.45, 0.01], [3.66, 9.11, 1.91], [5.94, 2.66, 4.73], [0.9, 8.31, 6.4], [5.28, 5.63, 9.45], [8.55, 3.63, 0.08], [5.14, 8.29, 7.91], [7.59, 5.88, 6.29], [0.81, 7.38, 0.89], [6.96, 9.55, 5.93], [8.31, 8.64, 8.8], [3.42, 6.96, 4.71], [3.66, 0.87, 8.96]], "Ni": [[2.07, 3.06, 1.33], [6.9, 1.7, 6.29], [4.9, 9.44, 6.26], [6.57, 7.62, 6.45], [4.69, 3.1, 1.84], [8.78, 1.66, 1.01], [0.28, 1.86, 3.07], [1.86, 6.67, 6.91], [9.72, 3.78, 1.71], [0.29, 4.68, 5.77], [1.65, 0.71, 9.17], [8.93, 3.84, 3.94], [9.38, 6.89, 5.97], [7.88, 6.06, 4.31], [0.37, 8.84, 4.54], [2.92, 2.08, 3.26], [1.71, 1.01, 4.81], [1.52, 5.68, 1.85], [3.58, 4.96, 0.65], [3.03, 1.14, 7.09], [7.32, 3.99, 5.69], [5.16, 1.64, 7.91], [4.61, 7.43, 1.52], [6.16, 0.46, 4.32], [2.42, 8.49, 0.49], [8.53, 4.41, 7.72], [3.03, 2.84, 8.92], [5.52, 5.67, 5.18], [9.51, 2.46, 6.82], [8.67, 9.0, 6.75], [5.62, 9.57, 2.16], [4.06, 7.05, 9.04], [6.68, 9.61, 8.02], [4.75, 9.25, 9.66], [7.3, 5.14, 9.63], [0.09, 9.32, 0.84], [7.82, 8.44, 4.5], [4.9, 3.57, 6.49], [3.39, 1.04, 1.09], [1.89, 6.38, 9.3], [0.85, 0.34, 6.85], [4.29, 1.64, 5.25], [5.69, 1.47, 0.39], [8.91, 0.96, 5.02], [4.23, 3.69, 4.21], [9.09, 0.61, 8.63], [5.21, 7.86, 4.15], [2.19, 3.03, 5.97], [3.08, 5.18, 5.59], [3.99, 5.8, 3.17], [8.39, 9.81, 2.73], [2.65, 8.62, 5.48], [9.68, 7.42, 2.68], [6.37, 7.43, 9.44], [8.23, 6.79, 8.03], [2.93, 8.79, 7.89], [5.8, 5.37, 1.51], [1.66, 0.01, 2.58], [7.07, 3.27, 1.36], [6.08, 5.45, 7.57], [8.63, 7.36, 0.51], [8.19, 5.48, 2.04], [1.57, 4.08, 3.77], [7.06, 7.64, 2.29], [3.8, 9.78, 3.75], [1.38, 4.39, 7.84], [0.48, 8.16, 8.48], [5.38, 3.67, 9.19], [7.5, 2.33, 8.81], [2.61, 7.74, 2.94], [0.45, 2.82, 9.36], [1.35, 6.49, 4.44], [3.65, 5.02, 7.96], [7.49, 2.13, 3.47], [7.4, 9.53, 0.51], [4.23, 7.06, 6.6], [9.68, 5.33, 9.69], [6.43, 4.23, 3.46]]}}, "density": {"method": "The volume that VASP's r²SCAN gave after the learned potential's quench.", "known_error": "Against 31 measured amorphous metals it was 3% high on average, and its root-mean-square error in a change was 9%.", "g_per_cm3": 8.4}}